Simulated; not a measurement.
{"formula": "Cs3Bi5Cu2S10", "space_group": "Pnnm", "property": "orbital make-up of the electronic states", "method": {"name": "r²SCAN+rVV10, with Löwdin's projections of the states", "program": "our DFT code", "known_error": "In our tests on 61 crystals, our DFT code and VASP agreed within 0.05 eV on a centre and 1 point on a share nine times in ten, but another choice of orbitals often changes a share by 10 to 60% of itself, and typically moves a centre by 0.1 eV, or by 0.3 for an early metal's d and 0.7 for a metal's p."}, "notes": ["Our DFT code projects the states on free atoms' orbitals, made orthogonal by Löwdin's method, and our own script averages over energy, so counts and shares are approximate.", "A shell's centre is the mean energy of the middle 80% of its filled states, over all its element's atoms, and its marks are the means around their 10% and 90% points. Its count includes its share of the bonds, so a formally empty shell has one too.", "Energies are from the valence-band top, and states are counted down to −12 eV, or −17 for Cs 5p, Bi 6s, Bi 6p and S 3p. A shell may have gaps between its marks, so its centre is a mean and needn't be a level. Weight in a distant band can pull a mark far out, and the centre too.", "The shares of the highest filled and the lowest empty state are means over any states that are degenerate with them. Those within 0.3 eV can differ, since a flatter band nearby can outweigh that state.", "The rest of the states lies in shells that aren't named, such as most elements' outer s, or in no orbital, as between the atoms. Most metals' empty p shells aren't projected on, so their neighbours' counts and shares take in part of that weight.", "The empty d shell of Cs isn't projected on, so the other atoms' shares take in part of that weight.", "These states are calculated without spin–orbit coupling, which would split Bi 6p and Cs 5p, and could mix or swap the make-up of the band edges.", "The remaining notes are on the crystal's structure and ground state.", "The ground state's band edges weren't searched for again with spin–orbit coupling, so its gap with that may be too wide. The ground state's two gaps alone don't show whether spin–orbit coupling has inverted the bands.", "r²SCAN+rVV10 puts Cu's and Ag's filled d levels too high, so such a compound's gap is typically 0.6 to 1.1 eV too narrow, and can close.", "With spin–orbit coupling a gap in r²SCAN+rVV10 is usually too narrow, unless the bands are inverted, so it needn't be nearer the real one than the gap without."], "structure": {"cell": {"a": 15.06, "b": 17.892, "c": 4.058}, "sites": [["Cs", "2a", 0, 0, 0], ["Cs", "4g", 0.4766, 0.2534, 0], ["Bi", "2c", 0, 0.5, 0], ["Bi", "4g", 0.2559, 0.608, 0], ["Bi", "4g", 0.2886, 0.9099, 0], ["Cu", "4g", 0.2192, 0.2608, 0], ["S", "4g", 0.0961, 0.3646, 0], ["S", "4g", 0.1374, 0.1513, 0], ["S", "4g", 0.2073, 0.7779, 0], ["S", "4g", 0.3216, 0.4714, 0], ["S", "4g", 0.3852, 0.0579, 0]], "relaxed_in": "r²SCAN+rVV10", "starting_structure": "a measured one from the Crystallography Open Database"}, "values": {"filled_shells": {"Cs 5p": {"electrons_per_atom": 6.0, "centre_eV": -8.75, "lower_mark_eV": -9.2, "upper_mark_eV": -8.3}, "Bi 6s": {"electrons_per_atom": 2.0, "centre_eV": -10.65, "lower_mark_eV": -14.2, "upper_mark_eV": -3.6}, "Bi 6p": {"electrons_per_atom": 2.2, "centre_eV": null, "lower_mark_eV": null, "upper_mark_eV": -2.6}, "Cu 3d": {"electrons_per_atom": 9.8, "centre_eV": -1.47, "lower_mark_eV": -3.3, "upper_mark_eV": -0.4}, "S 3p": {"electrons_per_atom": 4.8, "centre_eV": -2.97, "lower_mark_eV": -5.4, "upper_mark_eV": -1.0}}, "shares_within_0.3_eV_of_the_valence_band_top_percent": {"Cu 3d": 53, "S 3p": 41, "Bi 6p": 1, "the rest": 5}, "shares_within_0.3_eV_of_the_conduction_band_bottom_percent": {"Bi 6p": 61, "S 3p": 17, "Cu 3d": 2, "Bi 6s": 1, "the rest": 18}, "shares_of_the_highest_filled_state_percent": {"Cu 3d": 56, "S 3p": 41, "Bi 6p": 1, "the rest": 3}, "shares_of_the_lowest_empty_state_percent": {"Bi 6p": 63, "S 3p": 14, "Cu 3d": 2, "Bi 6s": 1, "the rest": 20}}, "ground_state": {"method": "r²SCAN+rVV10", "program": "our DFT code", "energy_above_hull_meV_per_atom": 2, "magnetic_order": "none"}, "notes_on_the_results": {"notes": ["Part of Bi 6p lies far down, among the s bands, which pull its lower mark down to −12.8 eV, and can pull its centre too, which comes out at −5.01 eV, so neither is given as a value.", "The highest energy at which Cs 5p holds most of the states is −8.26 eV, and the next band begins 2.60 eV above that."]}, "run_times": {"this_property": ["Our DFT code, r²SCAN+rVV10 single point with density of states (40 atoms, 63 k-points, 224-point k-mesh for the density of states): 4.5 min on 16 vCPUs (AMD EPYC)."]}}